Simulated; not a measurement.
{"formula": "Y4PS3", "space_group": "Pm-3m", "property": "optical response and colour of a metal", "method": {"name": "r²SCAN", "program": "dft", "known_error": "In our tests on 21 metals, its reflectance near 633 nm missed the measured one by 4 percentage points in the median, but by 19 to 28 in copper, TiN and AuAl₂, and in an earlier test by 38 in VN."}, "notes": ["The spectrum is that of independent particles, without local fields or spin–orbit coupling. The free electrons' damping isn't calculated, but taken as 0.1 eV. The transitions between bands are smeared by 0.1 eV, and their lifetimes, which would smooth peaks and dips, are left out.", "A reflectance is a flat surface's at normal incidence, and the colour is that of its mirror reflection in daylight. They and ε are means over polarisations. The film is free-standing and has that mean ε, and the sunlight is AM1.5G. The sphere is far smaller than the wavelength, and a value for a range is a mean over photon energy. The dip is the lowest clear local minimum from 390 to 750 nm, and its place is only rough.", "The lowest plasmon is taken as the first energy at which ε₁ rises through zero with an ε₂ under 2, or under 5 if that zero is sharp. The strongest peak of energy loss can lie far higher."], "structure": {"cell": {"a": 5.563}, "sites": [["Y", "1a", 0, 0, 0], ["Y", "3c", 0, 0.5, 0.5], ["P", "1b", 0.5, 0.5, 0.5], ["S", "3d", 0.5, 0, 0]], "relaxed_in": "r²SCAN", "starting_structure": "a calculated one from the Alexandria database"}, "values": {"unscreened_plasma_energy_of_free_electrons_eV": 5.74, "lowest_plasmon_eV": 2.33, "interband_onset_eV": null, "width_of_clear_window_above_plasmon_eV": 0.0, "reflectance_percent": {"450 nm": 10, "550 nm": 30, "633 nm": 74, "650 nm": 77}, "permittivity_at_633_nm": {"ε1": -3.6, "ε2": 1.4}, "dip_in_reflectance": {"wavelength_nm": 480, "reflectance_percent": 8}, "interband_ε2": {"0.5 eV": 20, "0.75 eV": 3.8, "1 eV": 1.8, "1.25 eV": 1.2, "1.5 eV": 0.94, "2 eV": 0.94, "3 eV": 2.3, "5 eV": 4.8}, "plasmonic_quality_−ε1/ε2_at_633_nm": 2.5, "colour_CIELAB": {"L*": 68, "a*": 33, "b*": 51, "C*": 60}, "sunlight_absorbed_by_an_opaque_piece_percent": 34, "daylight_through_a_10_nm_film_percent": 85, "absorption_of_a_small_sphere_in_water_um2_per_um3": {"400 to 700 nm": 42, "700 to 1350 nm": 6.0}, "mean_interband_ε2_from_800_to_2500_nm": 3.5}, "ground_state": {"method": "r²SCAN", "program": "dft", "energy_above_hull_meV_per_atom": 1, "magnetic_order": "none"}, "notes_on_the_results": {"notes": ["With the transitions between bands, the lowest plasmon lies at 2.33 eV, where the mean ε₁ rises through zero and ε₂, with the free electrons' part, is 1.4.", "Up to 8 eV, the mean ε₂ of the transitions between bands has a local peak of 8.1 at 6.7 eV. It is already over 1 at 0.3 eV, the lowest energy that is looked at, so no onset is given. But it falls under 1 higher up. Counting only energies below 5 eV, it stays there longest from 1.41 eV, and that stretch ends at 2.24 eV. It is over 1 at the plasmon, so no clear window, in which it would stay under 1, opens there.", "Between 0.5 and 5 eV, a small sphere of it in water absorbs with its most prominent peak at 1.97 eV, where its cross-section for each volume is 151 μm² per μm³ and ε is −3.4 + 1.4i. The sphere's plasmon needs ε₁ near −3.5 and a small ε₂."]}, "run_times": {"this_property": ["r²SCAN single point with independent-particle optics (8 atoms, 500 k-points, 106 bands, k·p interpolation between the k-points): 42 s on 4 vCPUs (AMD EPYC)."]}}